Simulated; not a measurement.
{"material": "amorphous Hf₀.₇B₀.₃O₁.₈₅ on 4H-SiC", "family": "amorphous insulators on GaN and silicon carbide", "design": {"channel": "4H-SiC", "host": "Hf", "guest": "B", "share": 0.3, "nitrogen": 0}, "what": "one periodic stack of amorphous Hf₀.₇B₀.₃O₁.₈₅ and 4H-SiC(0001), with two interfaces", "formula": "Hf24B10C120H24O75Si120", "method": "Quenched from the melt with the learned potential PET-MAD, and partly relaxed in r²SCAN with the channel's inner planes held. The barriers use this stack's line-up, HSE06 edges for the channel, and dielectric-dependent PBE0 edges for the vibrating glass. The channel is two mirrored halves, whose backs are capped with hydrogen and face each other across a gap.", "check_against_measurements": {"summary": "Barriers for holes were compared with 18 photoemission values from three groups, mostly of simple oxides on GaN. A change of insulator within one group's values was 0.63 eV off, against 1.03 eV for predicting no change, but among the metal oxides alone it was hardly better than predicting no change. Barriers for electrons failed the same check (1.6 eV off, no better than no change), and oxynitrides, the interface's own dipole and the other properties are unchecked.", "properties": {"barrier for holes": {"bar": "missed, with an error in a change of 0.63 eV, where 0.5 was allowed and predicting no change gives 1.03", "least_change_taken_as_resolved": "0.65 eV"}}, "failed": {"barrier for electrons": "an error in a change of 1.63 eV, against a bar of 0.50 and 1.60 for predicting no change"}}, "known_limit": "Against 12 measured cases on GaN and SiC, ten of this method's conduction edges were within about 0.8 eV, as often high as low. MgO's was about 3 eV too low, and that of an oxide of Al and Ti 1.5 eV too high. So a change in the barrier for electrons between insulators was no better than predicting none.", "caveats": ["By our own rule, a cell is partly crystallised if its cations' strongest Bragg peak is over half a perfect crystal's. Glassy ones have 0.15 to 0.4 of it, and some lie between.", "The hybrid's gaps of these glasses can miss those of real films by about 2 eV either way. Silica's is 9.9 eV against a measured 8.9 (Afanas'ev and Stesmans, 2000), and MgO's barriers on GaN are 2.3 eV for holes and 0.1 for electrons, against a measured 1.2 and 2.8 (Supardan and colleagues, 2019)."], "against_photoemission": "This very pair wasn't compared. In the check's HfO₂ on 4H-SiC, the insulator's conduction edge over the channel's valence edge is 0.23 eV above one group's measured value, and the barrier for holes is 0.57 eV above one group's measured value. This design may miss by another amount.", "quench_ps": 13.8, "partly_crystallised": false, "strongest_bragg_peak_of_the_cations": 0.256, "barriers_ev": {"electrons": 1.728, "holes": 1.945}, "r2scan_gap_at_one_k_point_ev": 2.985, "largest_force_left_ev_angstrom": 0.065, "structure_from_learned_potential": {"lattice_angstrom": [[9.228, 5.328, 0.0], [-9.228, 5.328, 0.0], [0.0, 0.0, 46.152]], "sites_fractional": [["Si", 0.0002, 0.5008, 0.5935], ["Si", 0.1676, 0.8319, 0.5937], ["Si", 0.0001, 0.0014, 0.5936], ["Si", 0.1662, 0.3311, 0.5941], ["Si", 0.3363, 0.6692, 0.5923], ["Si", 0.3301, 0.1632, 0.5938], ["Si", 0.5025, 0.5014, 0.5941], ["Si", 0.6618, 0.8323, 0.5916], ["Si", 0.5028, 0.0038, 0.5941], ["Si", 0.6631, 0.3355, 0.596], ["Si", 0.8393, 0.671, 0.5932], ["Si", 0.8327, 0.1685, 0.594], ["C", 0.1669, 0.6649, 0.5799], ["C", 0.3343, 0.9995, 0.5805], ["C", 0.1667, 0.167, 0.5798], ["C", 0.3338, 0.4994, 0.581], ["C", 0.499, 0.8364, 0.5787], ["C", 0.498, 0.3322, 0.5808], ["C", 0.6692, 0.6682, 0.58], ["C", 0.8314, 0.0006, 0.5808], ["C", 0.668, 0.1717, 0.5809], ["C", 0.8321, 0.4994, 0.5809], ["C", 0.0028, 0.8362, 0.5798], ["C", 0.0003, 0.3336, 0.5805], ["Si", 0.1666, 0.6662, 0.5391], ["Si", 0.3335, 0.9998, 0.5394], ["Si", 0.1669, 0.1669, 0.5392], ["Si", 0.3333, 0.4994, 0.5395], ["Si", 0.4996, 0.8342, 0.5385], ["Si", 0.4997, 0.3329, 0.5396], ["Si", 0.6672, 0.6668, 0.5391], ["Si", 0.833, 0.0003, 0.5393], ["Si", 0.6669, 0.168, 0.5396], ["Si", 0.8326, 0.4992, 0.5396], ["Si", 0.0005, 0.834, 0.5392], ["Si", 0.9999, 0.3334, 0.5394], ["C", 0.1667, 0.5, 0.5257], ["C", 0.3333, 0.8333, 0.5257], ["C", 0.1667, 1.0, 0.5257], ["C", 0.3333, 0.3333, 0.5257], ["C", 0.5, 0.6667, 0.5257], ["C", 0.5, 0.1667, 0.5257], ["C", 0.6667, 0.5, 0.5257], ["C", 0.8333, 0.8333, 0.5257], ["C", 0.6667, 1.0, 0.5257], ["C", 0.8333, 0.3333, 0.5257], ["C", 0.0, 0.6667, 0.5257], ["C", 0.0, 0.1667, 0.5257], ["Si", 0.1667, 0.5, 0.4847], ["Si", 0.3333, 0.8333, 0.4847], ["Si", 0.1667, 1.0, 0.4847], ["Si", 0.3333, 0.3333, 0.4847], ["Si", 0.5, 0.6667, 0.4847], ["Si", 0.5, 0.1667, 0.4847], ["Si", 0.6667, 0.5, 0.4847], ["Si", 0.8333, 0.8333, 0.4847], ["Si", 0.6667, 1.0, 0.4847], ["Si", 0.8333, 0.3333, 0.4847], ["Si", 0.0, 0.6667, 0.4847], ["Si", 0.0, 0.1667, 0.4847], ["C", 0.1667, 0.6667, 0.471], ["C", 0.3333, 0.0, 0.471], ["C", 0.1667, 0.1667, 0.471], ["C", 0.3333, 0.5, 0.471], ["C", 0.5, 0.8333, 0.471], ["C", 0.5, 0.3333, 0.471], ["C", 0.6667, 0.6667, 0.471], ["C", 0.8333, 0.0, 0.471], ["C", 0.6667, 0.1667, 0.471], ["C", 0.8333, 0.5, 0.471], ["C", 0.0, 0.8333, 0.471], ["C", 0.0, 0.3333, 0.471], ["Si", 0.1667, 0.6667, 0.4301], ["Si", 0.3333, 0.0, 0.4301], ["Si", 0.1667, 0.1667, 0.4301], ["Si", 0.3333, 0.5, 0.4301], ["Si", 0.5, 0.8333, 0.4301], ["Si", 0.5, 0.3333, 0.4301], ["Si", 0.6667, 0.6667, 0.4301], ["Si", 0.8333, 0.0, 0.4301], ["Si", 0.6667, 0.1667, 0.4301], ["Si", 0.8333, 0.5, 0.4301], ["Si", 0.0, 0.8333, 0.4301], ["Si", 0.0, 0.3333, 0.4301], ["C", 1.0, 0.5, 0.4166], ["C", 0.1667, 0.8333, 0.4166], ["C", 0.0, 0.0, 0.4166], ["C", 0.1667, 0.3333, 0.4166], ["C", 0.3333, 0.6667, 0.4166], ["C", 0.3333, 0.1667, 0.4166], ["C", 0.5, 0.5, 0.4166], ["C", 0.6667, 0.8333, 0.4166], ["C", 0.5, 1.0, 0.4166], ["C", 0.6667, 0.3333, 0.4166], ["C", 0.8333, 0.6667, 0.4166], ["C", 0.8333, 0.1667, 0.4166], ["Si", 1.0, 0.5, 0.3756], ["Si", 0.1667, 0.8333, 0.3756], ["Si", 0.0, 0.0, 0.3756], ["Si", 0.1667, 0.3333, 0.3756], ["Si", 0.3333, 0.6667, 0.3756], ["Si", 0.3333, 0.1667, 0.3756], ["Si", 0.5, 0.5, 0.3756], ["Si", 0.6667, 0.8333, 0.3756], ["Si", 0.5, 1.0, 0.3756], ["Si", 0.6667, 0.3333, 0.3756], ["Si", 0.8333, 0.6667, 0.3756], ["Si", 0.8333, 0.1667, 0.3756], ["C", 0.1667, 0.6667, 0.3619], ["C", 0.3333, 0.0, 0.3619], ["C", 0.1667, 0.1667, 0.3619], ["C", 0.3333, 0.5, 0.3619], ["C", 0.5, 0.8333, 0.3619], ["C", 0.5, 0.3333, 0.3619], ["C", 0.6667, 0.6667, 0.3619], ["C", 0.8333, 0.0, 0.3619], ["C", 0.6667, 0.1667, 0.3619], ["C", 0.8333, 0.5, 0.3619], ["C", 0.0, 0.8333, 0.3619], ["C", 0.0, 0.3333, 0.3619], ["H", 0.1667, 0.6667, 0.3387], ["H", 0.3333, 0.0, 0.3387], ["H", 0.1667, 0.1667, 0.3387], ["H", 0.3333, 0.5, 0.3387], ["H", 0.5, 0.8333, 0.3387], ["H", 0.5, 0.3333, 0.3387], ["H", 0.6667, 0.6667, 0.3387], ["H", 0.8333, 0.0, 0.3387], ["H", 0.6667, 0.1667, 0.3387], ["H", 0.8333, 0.5, 0.3387], ["H", 0.0, 0.8333, 0.3387], ["H", 0.0, 0.3333, 0.3387], ["Si", 0.0013, 0.5012, 0.9986], ["Si", 0.1678, 0.8339, 0.0032], ["Si", 0.9978, 0.9993, 0.0016], ["Si", 0.1628, 0.3321, 0.9987], ["Si", 0.3298, 0.6718, 0.0014], ["Si", 0.3314, 0.1651, 0.9983], ["Si", 0.5022, 0.5037, 0.9985], ["Si", 0.6658, 0.8358, 0.0006], ["Si", 0.4998, 0.0033, 0.0005], ["Si", 0.6681, 0.3393, 0.9982], ["Si", 0.8317, 0.6681, 0.0007], ["Si", 0.8328, 0.1682, 1.0], ["C", 0.1641, 0.6657, 0.015], ["C", 0.334, 0.0029, 0.0143], ["C", 0.1667, 0.1681, 0.0129], ["C", 0.3319, 0.5022, 0.0115], ["C", 0.4989, 0.8354, 0.0139], ["C", 0.4981, 0.3343, 0.012], ["C", 0.6656, 0.6688, 0.014], ["C", 0.8319, 0.0009, 0.0143], ["C", 0.6665, 0.1708, 0.013], ["C", 0.8351, 0.5023, 0.0129], ["C", 0.9998, 0.8337, 0.0142], ["C", 0.9998, 0.3348, 0.0132], ["Si", 0.1659, 0.6658, 0.0553], ["Si", 0.3341, 0.0013, 0.0549], ["Si", 0.1671, 0.1674, 0.0542], ["Si", 0.333, 0.5001, 0.0539], ["Si", 0.4999, 0.8337, 0.0548], ["Si", 0.4997, 0.3334, 0.0537], ["Si", 0.6662, 0.6668, 0.0546], ["Si", 0.8329, 0.0002, 0.0548], ["Si", 0.6667, 0.1679, 0.0542], ["Si", 0.8336, 0.5, 0.0541], ["Si", 0.9996, 0.8331, 0.055], ["Si", 1.0, 0.3336, 0.0542], ["C", 0.1667, 0.5, 0.0681], ["C", 0.3333, 0.8333, 0.0681], ["C", 0.1667, 1.0, 0.0681], ["C", 0.3333, 0.3333, 0.0681], ["C", 0.5, 0.6667, 0.0681], ["C", 0.5, 0.1667, 0.0681], ["C", 0.6667, 0.5, 0.0681], ["C", 0.8333, 0.8333, 0.0681], ["C", 0.6667, 1.0, 0.0681], ["C", 0.8333, 0.3333, 0.0681], ["C", 0.0, 0.6667, 0.0681], ["C", 0.0, 0.1667, 0.0681], ["Si", 0.1667, 0.5, 0.1091], ["Si", 0.3333, 0.8333, 0.1091], ["Si", 0.1667, 1.0, 0.1091], ["Si", 0.3333, 0.3333, 0.1091], ["Si", 0.5, 0.6667, 0.1091], ["Si", 0.5, 0.1667, 0.1091], ["Si", 0.6667, 0.5, 0.1091], ["Si", 0.8333, 0.8333, 0.1091], ["Si", 0.6667, 1.0, 0.1091], ["Si", 0.8333, 0.3333, 0.1091], ["Si", 0.0, 0.6667, 0.1091], ["Si", 0.0, 0.1667, 0.1091], ["C", 0.1667, 0.6667, 0.1228], ["C", 0.3333, 0.0, 0.1228], ["C", 0.1667, 0.1667, 0.1228], ["C", 0.3333, 0.5, 0.1228], ["C", 0.5, 0.8333, 0.1228], ["C", 0.5, 0.3333, 0.1228], ["C", 0.6667, 0.6667, 0.1228], ["C", 0.8333, 0.0, 0.1228], ["C", 0.6667, 0.1667, 0.1228], ["C", 0.8333, 0.5, 0.1228], ["C", 0.0, 0.8333, 0.1228], ["C", 0.0, 0.3333, 0.1228], ["Si", 0.1667, 0.6667, 0.1637], ["Si", 0.3333, 0.0, 0.1637], ["Si", 0.1667, 0.1667, 0.1637], ["Si", 0.3333, 0.5, 0.1637], ["Si", 0.5, 0.8333, 0.1637], ["Si", 0.5, 0.3333, 0.1637], ["Si", 0.6667, 0.6667, 0.1637], ["Si", 0.8333, 0.0, 0.1637], ["Si", 0.6667, 0.1667, 0.1637], ["Si", 0.8333, 0.5, 0.1637], ["Si", 0.0, 0.8333, 0.1637], ["Si", 0.0, 0.3333, 0.1637], ["C", 1.0, 0.5, 0.1772], ["C", 0.1667, 0.8333, 0.1772], ["C", 0.0, 0.0, 0.1772], ["C", 0.1667, 0.3333, 0.1772], ["C", 0.3333, 0.6667, 0.1772], ["C", 0.3333, 0.1667, 0.1772], ["C", 0.5, 0.5, 0.1772], ["C", 0.6667, 0.8333, 0.1772], ["C", 0.5, 1.0, 0.1772], ["C", 0.6667, 0.3333, 0.1772], ["C", 0.8333, 0.6667, 0.1772], ["C", 0.8333, 0.1667, 0.1772], ["Si", 1.0, 0.5, 0.2182], ["Si", 0.1667, 0.8333, 0.2182], ["Si", 0.0, 0.0, 0.2182], ["Si", 0.1667, 0.3333, 0.2182], ["Si", 0.3333, 0.6667, 0.2182], ["Si", 0.3333, 0.1667, 0.2182], ["Si", 0.5, 0.5, 0.2182], ["Si", 0.6667, 0.8333, 0.2182], ["Si", 0.5, 1.0, 0.2182], ["Si", 0.6667, 0.3333, 0.2182], ["Si", 0.8333, 0.6667, 0.2182], ["Si", 0.8333, 0.1667, 0.2182], ["C", 0.1667, 0.6667, 0.2319], ["C", 0.3333, 0.0, 0.2319], ["C", 0.1667, 0.1667, 0.2319], ["C", 0.3333, 0.5, 0.2319], ["C", 0.5, 0.8333, 0.2319], ["C", 0.5, 0.3333, 0.2319], ["C", 0.6667, 0.6667, 0.2319], ["C", 0.8333, 0.0, 0.2319], ["C", 0.6667, 0.1667, 0.2319], ["C", 0.8333, 0.5, 0.2319], ["C", 0.0, 0.8333, 0.2319], ["C", 0.0, 0.3333, 0.2319], ["H", 0.1667, 0.6667, 0.2551], ["H", 0.3333, 0.0, 0.2551], ["H", 0.1667, 0.1667, 0.2551], ["H", 0.3333, 0.5, 0.2551], ["H", 0.5, 0.8333, 0.2551], ["H", 0.5, 0.3333, 0.2551], ["H", 0.6667, 0.6667, 0.2551], ["H", 0.8333, 0.0, 0.2551], ["H", 0.6667, 0.1667, 0.2551], ["H", 0.8333, 0.5, 0.2551], ["H", 0.0, 0.8333, 0.2551], ["H", 0.0, 0.3333, 0.2551], ["O", 0.9401, 0.7363, 0.7377], ["O", 0.7498, 0.4173, 0.8943], ["B", 0.9839, 0.1481, 0.7116], ["Hf", 0.4761, 0.2142, 0.6643], ["O", 0.7446, 0.5131, 0.7719], ["Hf", 0.1537, 0.0152, 0.8731], ["O", 0.3213, 0.1456, 0.9627], ["O", 0.8978, 0.6665, 0.9148], ["O", 0.241, 0.1153, 0.8317], ["O", 0.3824, 0.3985, 0.8691], ["O", 0.3262, 0.5577, 0.6934], ["Hf", 0.2234, 0.4339, 0.7631], ["O", 0.8154, 0.3682, 0.726], ["O", 0.8361, 0.1781, 0.6303], ["O", 0.3616, 0.6856, 0.6281], ["O", 0.4938, 0.3611, 0.9108], ["O", 0.1518, 0.3188, 0.6299], ["O", 0.5244, 0.5147, 0.6289], ["O", 0.495, 0.9969, 0.9649], ["Hf", 0.4214, 0.4473, 0.7039], ["O", 0.9214, 0.2173, 0.7255], ["O", 0.5165, 0.5212, 0.9633], ["O", 0.6707, 0.6731, 0.9177], ["O", 0.003, 0.5002, 0.6299], ["O", 0.1673, 0.5295, 0.7322], ["B", 0.4928, 0.7657, 0.6405], ["O", 0.0087, 0.2766, 0.9111], ["Hf", 0.9553, 0.9063, 0.7565], ["Hf", 0.7347, 0.4249, 0.8109], ["Hf", 0.9269, 0.1907, 0.8714], ["O", 0.58, 0.1352, 0.9205], ["O", 0.5913, 0.3998, 0.6879], ["O", 0.8539, 0.6701, 0.6288], ["B", 0.6347, 0.8049, 0.6809], ["O", 0.5109, 0.8095, 0.6691], ["O", 0.7419, 0.939, 0.6869], ["O", 0.0952, 0.021, 0.7879], ["Hf", 0.0737, 0.15, 0.9335], ["Hf", 0.6093, 0.6143, 0.7742], ["O", 0.3189, 0.6928, 0.9644], ["O", 0.8619, 0.5921, 0.6831], ["O", 0.0953, 0.5215, 0.682], ["Hf", 0.4078, 0.3383, 0.8314], ["O", 0.7221, 0.1387, 0.872], ["B", 0.1939, 0.9165, 0.6867], ["B", 0.3724, 0.3394, 0.8963], ["O", 0.8666, 0.5565, 0.8381], ["O", 0.6296, 0.824, 0.6271], ["Hf", 0.8775, 0.8268, 0.9331], ["O", 0.0729, 0.5397, 0.8926], ["Hf", 0.9531, 0.6123, 0.8775], ["Hf", 0.3659, 0.0395, 0.9311], ["Hf", 0.6773, 0.0217, 0.9358], ["O", 0.8322, 0.2558, 0.6819], ["Hf", 0.4984, 0.6714, 0.9346], ["Hf", 0.1474, 0.1053, 0.6605], ["B", 0.2011, 0.5443, 0.7039], ["O", 0.6591, 0.8416, 0.9647], ["Hf", 0.1185, 0.476, 0.9282], ["O", 0.0007, 0.0465, 0.7252], ["B", 0.9601, 0.3306, 0.8103], ["O", 0.2105, 0.801, 0.6902], ["O", 0.5563, 0.1101, 0.6844], ["O", 0.9912, 0.9894, 0.9662], ["O", 0.0015, 0.3136, 0.8377], ["O", 0.3331, 0.2973, 0.6731], ["O", 0.825, 0.6749, 0.9655], ["O", 0.3198, 0.1487, 0.6295], ["O", 0.3686, 0.0847, 0.8874], ["O", 0.9922, 0.0539, 0.865], ["O", 0.8559, 0.0052, 0.92], ["B", 0.1899, 0.132, 0.8042], ["O", 0.6759, 0.3623, 0.9633], ["O", 0.6475, 0.3427, 0.6323], ["O", 0.4125, 0.5867, 0.776], ["O", 0.262, 0.2788, 0.7967], ["O", 0.0885, 0.9681, 0.9173], ["O", 0.2904, 0.0613, 0.6869], ["O", 0.0616, 0.8899, 0.6749], ["O", 0.5998, 0.5507, 0.7327], ["O", 0.5215, 0.0166, 0.6293], ["O", 0.1502, 0.3197, 0.9628], ["O", 0.0564, 0.3764, 0.7885], ["O", 0.2869, 0.8239, 0.925], ["Hf", 0.7874, 0.5384, 0.7264], ["Hf", 0.6892, 0.5558, 0.6563], ["O", 0.5743, 0.5027, 0.8121], ["O", 0.0055, 0.0123, 0.6284], ["O", 0.2871, 0.3387, 0.7345], ["O", 0.0399, 0.1933, 0.6833], ["Hf", 0.6884, 0.4932, 0.9307], ["B", 0.2638, 0.7804, 0.9525], ["B", 0.8539, 0.2837, 0.7121], ["O", 0.2377, 0.2316, 0.9047], ["O", 0.0798, 0.8154, 0.8655], ["O", 0.3149, 0.5263, 0.9182], ["O", 0.1626, 0.8127, 0.6282], ["O", 0.0209, 0.5081, 0.9634], ["Hf", 0.5986, 0.2224, 0.8803], ["O", 0.186, 0.8301, 0.9677], ["O", 0.6298, 0.6747, 0.6811], ["O", 0.8285, 0.159, 0.9651], ["Hf", 0.0525, 0.6837, 0.6616], ["Hf", 0.6696, 0.0527, 0.6624], ["Hf", 0.0118, 0.3431, 0.6557], ["O", 0.7622, 0.818, 0.7732], ["O", 0.8211, 0.3025, 0.8058], ["O", 0.5596, 0.2797, 0.8386], ["O", 0.5475, 0.8492, 0.9143]]}, "structure_after_r2scan": {"lattice_angstrom": [[9.228, 5.328, 0.0], [-9.228, 5.328, 0.0], [0.0, 0.0, 46.152]], "sites_fractional": [["Si", 0.0005, 0.4989, 0.5938], ["Si", 0.167, 0.8298, 0.5941], ["Si", 0.0003, 0.9996, 0.5938], ["Si", 0.1665, 0.3298, 0.5942], ["Si", 0.3364, 0.6678, 0.5924], ["Si", 0.3297, 0.1615, 0.5937], ["Si", 0.5026, 0.5004, 0.5944], ["Si", 0.662, 0.8313, 0.5918], ["Si", 0.5022, 0.0026, 0.5942], ["Si", 0.663, 0.334, 0.5957], ["Si", 0.8389, 0.6693, 0.5935], ["Si", 0.8327, 0.1668, 0.5939], ["C", 0.1671, 0.6636, 0.5802], ["C", 0.3336, 0.9977, 0.5806], ["C", 0.1665, 0.1656, 0.5799], ["C", 0.3339, 0.4984, 0.581], ["C", 0.4991, 0.8354, 0.5788], ["C", 0.4975, 0.3311, 0.5808], ["C", 0.6693, 0.6674, 0.5802], ["C", 0.8316, 0.9992, 0.5809], ["C", 0.6679, 0.17, 0.5809], ["C", 0.8327, 0.4984, 0.5811], ["C", 0.0025, 0.8345, 0.58], ["C", 0.0003, 0.3323, 0.5806], ["Si", 0.1666, 0.666, 0.5392], ["Si", 0.3333, 0.9993, 0.5395], ["Si", 0.1669, 0.1666, 0.5392], ["Si", 0.3333, 0.4991, 0.5396], ["Si", 0.4995, 0.8341, 0.5387], ["Si", 0.4995, 0.3327, 0.5397], ["Si", 0.6673, 0.6667, 0.5392], ["Si", 0.833, 0.9998, 0.5394], ["Si", 0.6668, 0.1677, 0.5397], ["Si", 0.8328, 0.4991, 0.5397], ["Si", 0.0005, 0.8337, 0.5393], ["Si", 0.9999, 0.3332, 0.5394], ["C", 0.1667, 0.5, 0.5257], ["C", 0.3333, 0.8333, 0.5257], ["C", 0.1667, 1.0, 0.5257], ["C", 0.3333, 0.3333, 0.5257], ["C", 0.5, 0.6667, 0.5257], ["C", 0.5, 0.1667, 0.5257], ["C", 0.6667, 0.5, 0.5257], ["C", 0.8333, 0.8333, 0.5257], ["C", 0.6667, 1.0, 0.5257], ["C", 0.8333, 0.3333, 0.5257], ["C", 0.0, 0.6667, 0.5257], ["C", 0.0, 0.1667, 0.5257], ["Si", 0.1667, 0.5, 0.4847], ["Si", 0.3333, 0.8333, 0.4847], ["Si", 0.1667, 1.0, 0.4847], ["Si", 0.3333, 0.3333, 0.4847], ["Si", 0.5, 0.6667, 0.4847], ["Si", 0.5, 0.1667, 0.4847], ["Si", 0.6667, 0.5, 0.4847], ["Si", 0.8333, 0.8333, 0.4847], ["Si", 0.6667, 1.0, 0.4847], ["Si", 0.8333, 0.3333, 0.4847], ["Si", 0.0, 0.6667, 0.4847], ["Si", 0.0, 0.1667, 0.4847], ["C", 0.1667, 0.6667, 0.471], ["C", 0.3333, 0.0, 0.471], ["C", 0.1667, 0.1667, 0.471], ["C", 0.3333, 0.5, 0.471], ["C", 0.5, 0.8333, 0.471], ["C", 0.5, 0.3333, 0.471], ["C", 0.6667, 0.6667, 0.471], ["C", 0.8333, 0.0, 0.471], ["C", 0.6667, 0.1667, 0.471], ["C", 0.8333, 0.5, 0.471], ["C", 0.0, 0.8333, 0.471], ["C", 0.0, 0.3333, 0.471], ["Si", 0.1667, 0.6667, 0.4301], ["Si", 0.3333, 0.0, 0.4301], ["Si", 0.1667, 0.1667, 0.4301], ["Si", 0.3333, 0.5, 0.4301], ["Si", 0.5, 0.8333, 0.4301], ["Si", 0.5, 0.3333, 0.4301], ["Si", 0.6667, 0.6667, 0.4301], ["Si", 0.8333, 0.0, 0.4301], ["Si", 0.6667, 0.1667, 0.4301], ["Si", 0.8333, 0.5, 0.4301], ["Si", 0.0, 0.8333, 0.4301], ["Si", 0.0, 0.3333, 0.4301], ["C", 1.0, 0.5, 0.4166], ["C", 0.1667, 0.8333, 0.4166], ["C", 0.0, 0.0, 0.4166], ["C", 0.1667, 0.3333, 0.4166], ["C", 0.3333, 0.6667, 0.4166], ["C", 0.3333, 0.1667, 0.4166], ["C", 0.5, 0.5, 0.4166], ["C", 0.6667, 0.8333, 0.4166], ["C", 0.5, 1.0, 0.4166], ["C", 0.6667, 0.3333, 0.4166], ["C", 0.8333, 0.6667, 0.4166], ["C", 0.8333, 0.1667, 0.4166], ["Si", 1.0, 0.5, 0.3756], ["Si", 0.1667, 0.8333, 0.3756], ["Si", 0.0, 0.0, 0.3756], ["Si", 0.1667, 0.3333, 0.3756], ["Si", 0.3333, 0.6667, 0.3756], ["Si", 0.3333, 0.1667, 0.3756], ["Si", 0.5, 0.5, 0.3756], ["Si", 0.6667, 0.8333, 0.3756], ["Si", 0.5, 1.0, 0.3756], ["Si", 0.6667, 0.3333, 0.3756], ["Si", 0.8333, 0.6667, 0.3756], ["Si", 0.8333, 0.1667, 0.3756], ["C", 0.1667, 0.6667, 0.3619], ["C", 0.3333, 0.0, 0.3619], ["C", 0.1667, 0.1667, 0.3619], ["C", 0.3333, 0.5, 0.3619], ["C", 0.5, 0.8333, 0.3619], ["C", 0.5, 0.3333, 0.3619], ["C", 0.6667, 0.6667, 0.3619], ["C", 0.8333, 0.0, 0.3619], ["C", 0.6667, 0.1667, 0.3619], ["C", 0.8333, 0.5, 0.3619], ["C", 0.0, 0.8333, 0.3619], ["C", 0.0, 0.3333, 0.3619], ["H", 0.1667, 0.6667, 0.3387], ["H", 0.3333, 0.0, 0.3387], ["H", 0.1667, 0.1667, 0.3387], ["H", 0.3333, 0.5, 0.3387], ["H", 0.5, 0.8333, 0.3387], ["H", 0.5, 0.3333, 0.3387], ["H", 0.6667, 0.6667, 0.3387], ["H", 0.8333, 0.0, 0.3387], ["H", 0.6667, 0.1667, 0.3387], ["H", 0.8333, 0.5, 0.3387], ["H", 0.0, 0.8333, 0.3387], ["H", 0.0, 0.3333, 0.3387], ["Si", 0.0018, 0.4997, 0.9984], ["Si", 0.1689, 0.833, 0.003], ["Si", 0.9974, 0.9974, 0.0017], ["Si", 0.1632, 0.3313, 0.9995], ["Si", 0.3306, 0.6694, 0.0018], ["Si", 0.3292, 0.1631, 0.9989], ["Si", 0.5029, 0.502, 0.9983], ["Si", 0.6667, 0.8349, 0.0002], ["Si", 0.4991, 0.0004, 0.0001], ["Si", 0.6681, 0.3377, 0.9984], ["Si", 0.8323, 0.6668, 0.0005], ["Si", 0.8314, 0.166, 0.9992], ["C", 0.1646, 0.6648, 0.0148], ["C", 0.334, 0.0017, 0.0143], ["C", 0.1655, 0.1664, 0.0133], ["C", 0.3328, 0.5007, 0.0117], ["C", 0.4995, 0.8337, 0.0139], ["C", 0.4977, 0.3325, 0.012], ["C", 0.6663, 0.6676, 0.0137], ["C", 0.8323, 0.0002, 0.014], ["C", 0.6659, 0.1688, 0.0126], ["C", 0.8355, 0.5013, 0.0128], ["C", 0.0004, 0.8323, 0.014], ["C", 0.9986, 0.3327, 0.013], ["Si", 0.1658, 0.6656, 0.0552], ["Si", 0.3341, 0.0011, 0.0548], ["Si", 0.1666, 0.1668, 0.0544], ["Si", 0.3334, 0.5, 0.054], ["Si", 0.5001, 0.8334, 0.0547], ["Si", 0.4995, 0.333, 0.0536], ["Si", 0.6664, 0.6666, 0.0544], ["Si", 0.8329, 0.0001, 0.0546], ["Si", 0.6665, 0.1674, 0.0539], ["Si", 0.8339, 0.4999, 0.054], ["Si", 0.9997, 0.8327, 0.0549], ["Si", 0.9993, 0.333, 0.0541], ["C", 0.1667, 0.5, 0.0681], ["C", 0.3333, 0.8333, 0.0681], ["C", 0.1667, 1.0, 0.0681], ["C", 0.3333, 0.3333, 0.0681], ["C", 0.5, 0.6667, 0.0681], ["C", 0.5, 0.1667, 0.0681], ["C", 0.6667, 0.5, 0.0681], ["C", 0.8333, 0.8333, 0.0681], ["C", 0.6667, 1.0, 0.0681], ["C", 0.8333, 0.3333, 0.0681], ["C", 0.0, 0.6667, 0.0681], ["C", 0.0, 0.1667, 0.0681], ["Si", 0.1667, 0.5, 0.1091], ["Si", 0.3333, 0.8333, 0.1091], ["Si", 0.1667, 1.0, 0.1091], ["Si", 0.3333, 0.3333, 0.1091], ["Si", 0.5, 0.6667, 0.1091], ["Si", 0.5, 0.1667, 0.1091], ["Si", 0.6667, 0.5, 0.1091], ["Si", 0.8333, 0.8333, 0.1091], ["Si", 0.6667, 1.0, 0.1091], ["Si", 0.8333, 0.3333, 0.1091], ["Si", 0.0, 0.6667, 0.1091], ["Si", 0.0, 0.1667, 0.1091], ["C", 0.1667, 0.6667, 0.1228], ["C", 0.3333, 0.0, 0.1228], ["C", 0.1667, 0.1667, 0.1228], ["C", 0.3333, 0.5, 0.1228], ["C", 0.5, 0.8333, 0.1228], ["C", 0.5, 0.3333, 0.1228], ["C", 0.6667, 0.6667, 0.1228], ["C", 0.8333, 0.0, 0.1228], ["C", 0.6667, 0.1667, 0.1228], ["C", 0.8333, 0.5, 0.1228], ["C", 0.0, 0.8333, 0.1228], ["C", 0.0, 0.3333, 0.1228], ["Si", 0.1667, 0.6667, 0.1637], ["Si", 0.3333, 0.0, 0.1637], ["Si", 0.1667, 0.1667, 0.1637], ["Si", 0.3333, 0.5, 0.1637], ["Si", 0.5, 0.8333, 0.1637], ["Si", 0.5, 0.3333, 0.1637], ["Si", 0.6667, 0.6667, 0.1637], ["Si", 0.8333, 0.0, 0.1637], ["Si", 0.6667, 0.1667, 0.1637], ["Si", 0.8333, 0.5, 0.1637], ["Si", 0.0, 0.8333, 0.1637], ["Si", 0.0, 0.3333, 0.1637], ["C", 1.0, 0.5, 0.1772], ["C", 0.1667, 0.8333, 0.1772], ["C", 0.0, 0.0, 0.1772], ["C", 0.1667, 0.3333, 0.1772], ["C", 0.3333, 0.6667, 0.1772], ["C", 0.3333, 0.1667, 0.1772], ["C", 0.5, 0.5, 0.1772], ["C", 0.6667, 0.8333, 0.1772], ["C", 0.5, 1.0, 0.1772], ["C", 0.6667, 0.3333, 0.1772], ["C", 0.8333, 0.6667, 0.1772], ["C", 0.8333, 0.1667, 0.1772], ["Si", 1.0, 0.5, 0.2182], ["Si", 0.1667, 0.8333, 0.2182], ["Si", 0.0, 0.0, 0.2182], ["Si", 0.1667, 0.3333, 0.2182], ["Si", 0.3333, 0.6667, 0.2182], ["Si", 0.3333, 0.1667, 0.2182], ["Si", 0.5, 0.5, 0.2182], ["Si", 0.6667, 0.8333, 0.2182], ["Si", 0.5, 1.0, 0.2182], ["Si", 0.6667, 0.3333, 0.2182], ["Si", 0.8333, 0.6667, 0.2182], ["Si", 0.8333, 0.1667, 0.2182], ["C", 0.1667, 0.6667, 0.2319], ["C", 0.3333, 0.0, 0.2319], ["C", 0.1667, 0.1667, 0.2319], ["C", 0.3333, 0.5, 0.2319], ["C", 0.5, 0.8333, 0.2319], ["C", 0.5, 0.3333, 0.2319], ["C", 0.6667, 0.6667, 0.2319], ["C", 0.8333, 0.0, 0.2319], ["C", 0.6667, 0.1667, 0.2319], ["C", 0.8333, 0.5, 0.2319], ["C", 0.0, 0.8333, 0.2319], ["C", 0.0, 0.3333, 0.2319], ["H", 0.1667, 0.6667, 0.2551], ["H", 0.3333, 0.0, 0.2551], ["H", 0.1667, 0.1667, 0.2551], ["H", 0.3333, 0.5, 0.2551], ["H", 0.5, 0.8333, 0.2551], ["H", 0.5, 0.3333, 0.2551], ["H", 0.6667, 0.6667, 0.2551], ["H", 0.8333, 0.0, 0.2551], ["H", 0.6667, 0.1667, 0.2551], ["H", 0.8333, 0.5, 0.2551], ["H", 0.0, 0.8333, 0.2551], ["H", 0.0, 0.3333, 0.2551], ["O", 0.9387, 0.7207, 0.7376], ["O", 0.7651, 0.4085, 0.8973], ["B", 0.9799, 0.1339, 0.7114], ["Hf", 0.4767, 0.2057, 0.6637], ["O", 0.744, 0.4984, 0.7721], ["Hf", 0.1579, 0.9921, 0.8714], ["O", 0.3071, 0.1404, 0.9633], ["O", 0.9034, 0.6673, 0.9138], ["O", 0.2433, 0.0894, 0.8301], ["O", 0.3665, 0.373, 0.8677], ["O", 0.3256, 0.5483, 0.6963], ["Hf", 0.2173, 0.4101, 0.765], ["O", 0.8117, 0.3534, 0.7263], ["O", 0.8357, 0.1739, 0.6302], ["O", 0.3618, 0.6829, 0.6282], ["O", 0.5178, 0.3691, 0.9054], ["O", 0.1526, 0.3167, 0.6299], ["O", 0.5252, 0.5141, 0.6292], ["O", 0.4881, 0.9869, 0.9647], ["Hf", 0.4178, 0.4336, 0.705], ["O", 0.917, 0.2016, 0.7258], ["O", 0.5181, 0.5183, 0.963], ["O", 0.6781, 0.6748, 0.9178], ["O", 0.0044, 0.4953, 0.6303], ["O", 0.158, 0.5064, 0.7342], ["B", 0.4925, 0.7611, 0.6407], ["O", 0.0377, 0.2773, 0.911], ["Hf", 0.9508, 0.889, 0.756], ["Hf", 0.7333, 0.4063, 0.8112], ["Hf", 0.9222, 0.157, 0.8771], ["O", 0.5582, 0.138, 0.924], ["O", 0.5905, 0.3914, 0.6879], ["O", 0.8515, 0.6661, 0.6291], ["B", 0.6353, 0.7988, 0.6814], ["O", 0.5101, 0.8007, 0.6695], ["O", 0.7413, 0.934, 0.6873], ["O", 0.0954, 0.9997, 0.7866], ["Hf", 0.0959, 0.1516, 0.9355], ["Hf", 0.6074, 0.5963, 0.7748], ["O", 0.3198, 0.686, 0.9646], ["O", 0.8615, 0.5822, 0.6832], ["O", 0.0954, 0.5099, 0.6833], ["Hf", 0.4074, 0.3135, 0.8313], ["O", 0.7227, 0.122, 0.8871], ["B", 0.1947, 0.9065, 0.6866], ["B", 0.3826, 0.3341, 0.8954], ["O", 0.865, 0.5324, 0.8388], ["O", 0.63, 0.8249, 0.6275], ["Hf", 0.8838, 0.8279, 0.9325], ["O", 0.0809, 0.5328, 0.8932], ["Hf", 0.9542, 0.5947, 0.8781], ["Hf", 0.3406, 0.0227, 0.9316], ["Hf", 0.6744, 0.032, 0.9331], ["O", 0.833, 0.2463, 0.6821], ["Hf", 0.5078, 0.6757, 0.9349], ["Hf", 0.1473, 0.0961, 0.6608], ["B", 0.1964, 0.5287, 0.706], ["O", 0.663, 0.8407, 0.9645], ["Hf", 0.1316, 0.4755, 0.929], ["O", 0.995, 0.0302, 0.7248], ["B", 0.9476, 0.2989, 0.8128], ["O", 0.2103, 0.7906, 0.6904], ["O", 0.5599, 0.1055, 0.6844], ["O", 0.993, 0.9855, 0.9661], ["O", 0.9591, 0.2655, 0.8413], ["O", 0.3317, 0.2873, 0.6736], ["O", 0.8294, 0.6739, 0.9649], ["O", 0.3184, 0.145, 0.6293], ["O", 0.3675, 0.0727, 0.8867], ["O", 0.9993, 0.0338, 0.8658], ["O", 0.8716, 0.0092, 0.9186], ["B", 0.1927, 0.1089, 0.803], ["O", 0.6783, 0.3625, 0.9634], ["O", 0.6474, 0.34, 0.632], ["O", 0.408, 0.5643, 0.7763], ["O", 0.2663, 0.2554, 0.7957], ["O", 0.1063, 0.9631, 0.9177], ["O", 0.293, 0.0509, 0.6859], ["O", 0.0613, 0.8809, 0.6756], ["O", 0.5964, 0.5336, 0.7334], ["O", 0.5196, 0.0163, 0.6296], ["O", 0.1545, 0.3204, 0.9636], ["O", 0.061, 0.3479, 0.7942], ["O", 0.2835, 0.8098, 0.9246], ["Hf", 0.7842, 0.5231, 0.7264], ["Hf", 0.6881, 0.5493, 0.6565], ["O", 0.5707, 0.4798, 0.8121], ["O", 0.0058, 0.0085, 0.6287], ["O", 0.2811, 0.321, 0.7349], ["O", 0.0395, 0.1839, 0.6835], ["Hf", 0.6993, 0.4959, 0.9311], ["B", 0.2661, 0.7733, 0.9525], ["B", 0.8518, 0.2701, 0.7123], ["O", 0.2638, 0.2312, 0.9092], ["O", 0.0821, 0.7944, 0.8639], ["O", 0.3268, 0.5268, 0.9182], ["O", 0.161, 0.8088, 0.6287], ["O", 0.0243, 0.5056, 0.9633], ["Hf", 0.5988, 0.2187, 0.8841], ["O", 0.1912, 0.8298, 0.9673], ["O", 0.6328, 0.6701, 0.682], ["O", 0.8234, 0.1562, 0.9641], ["Hf", 0.0514, 0.6745, 0.6617], ["Hf", 0.6698, 0.0461, 0.662], ["Hf", 0.012, 0.3358, 0.6559], ["O", 0.7595, 0.8006, 0.7736], ["O", 0.8173, 0.2838, 0.8041], ["O", 0.5634, 0.2633, 0.8405], ["O", 0.5506, 0.8507, 0.9142]]}, "definitions": "The barrier for holes is the channel's valence edge less the insulator's, and that for electrons is the insulator's conduction edge less the channel's. By our own rule, the glass's valence edge passes over one filled level for every 20 anions, which in oxides usually puts it 0.2 to 0.7 eV under the highest, and with nitrogen can put it further. Its conduction edge passes over up to as many empty levels that are spread over fewer than ten atoms.", "run_times": ["r²SCAN and HSE06 on the channel's crystal (8 atoms): 8 s on 16 vCPUs (Intel Xeon).", "melt, quench and vibrations of the glass with PET-MAD, 6 runs (114 atoms): 2,538 to 2,713 s each on 4 vCPUs (AMD EPYC).", "r²SCAN relaxation of the glass in the DFT code, 6 runs (114 atoms): 170 to 969 s each on 16 vCPUs (AMD EPYC, Intel Xeon).", "levels of the glass in the DFT code, once with HSE06 and twice with dielectric-dependent PBE0, 6 runs (114 atoms): 505 to 909 s each on 16 vCPUs (AMD EPYC, Intel Xeon).", "melt and quench of the insulator on the channel with PET-MAD, 10 runs (277 atoms): 1,124 to 2,209 s each on 16 vCPUs (AMD EPYC, Intel Xeon).", "r²SCAN relaxation of the stack in the DFT code, 10 runs (373 atoms): 252 to 742 s each on 16 vCPUs (Intel Xeon)."]}